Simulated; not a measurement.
{"material": "P6₃/mmc MnSb(10-10) on P6₃/mcm Hf₅Ge₃(10-10)", "family": "joints between two conductors", "design": {"substrate": "Hf5Ge3", "film": "MnSb", "fit": 1}, "method": "One abrupt interface between two stoichiometric slabs in vacuum, at 0 K, with the film strained to the substrate. Indices are on the axes of each space group's standard setting. Each crystal was relaxed beforehand in r²SCAN+rVV10 in VASP. The learned potential PET-MAD ranked its faces and endings, and with D3 chose the arrangement, and but for magnetic metals and some other magnets set the film's thinning and inner displacements and each slab's far face, which DFT holds as they are. r²SCAN+rVV10 in our DFT code (PAW, 480 eV, dipole correction) relaxed up to 6 Å on each side of the interface, and the same atoms of each slab alone, for up to three pairs of endings. The values are those of the pair with the highest work of separation less the cost of its two cuts, which is the potential's less what the bare slabs gain in DFT.", "check_against_measurements": {"summary": "The works were compared with published values for 30 pairs. The 6 pairs of solid elements, whose values rest on estimated surface energies, were 0.27 J/m² off (root mean square), but the 24 of a metal on a carbide, nitride or boride, mostly measured as liquid drops and then raised by 28% (the median by which the solid metals' calculated surface energies exceed their liquids' measured surface tensions), were 1.3 J/m² too high on average, and their differences hardly beat predicting none (1.15 against 1.26 J/m²). The work functions of 41 faces, nearly all of elements, were 0.31 eV off, and 0.11 eV too low on average. Works between other compounds, and the distance, are unchecked. About a fifth of the library was added after this comparison: most of its magnets, ordered alloys and semimetals, every crystal of over 24 atoms, and those with Pr, Nd or a noble gas.", "properties": {"work of separation": {"bar": "missed, with an error in a change of 1.18 J/m², against a bar of 0.45 and 1.44 for predicting no change", "least_change_taken_as_resolved": "1.45 J/m²"}, "contact potential": {"bar": "missed, with an error in a change of 0.41 eV, against a bar of 0.30 and 0.82 for predicting no change", "least_change_taken_as_resolved": "0.45 eV"}}}, "warnings": ["r²SCAN often makes a magnetic metal's moments too large, as it may MnSb's.", "Nothing tests how far the two crystals would react in time, or whether this interface could be grown. Other faces, endings or oxygen contents can give very different values."], "substrate": {"formula": "Hf5Ge3", "space_group": "P6_3/mcm", "lattice_lengths_A": [7.929, 7.929, 5.502], "face": "(10-10)", "cells_in_the_ending": 1, "outer_planes_before_relaxing": "Hf₂, Hf₂ at 0.6 Å, Ge₂ at 0.9 Å, Ge₂ at 2.5 Å", "on_the_relaxed_bare_face": "each element's outermost atom lies at a depth of 0.0 Å for Hf and 0.3 Å for Ge", "bare_work_function_eV": 3.75}, "film": {"formula": "MnSb", "space_group": "P6_3/mmc", "lattice_lengths_A": [4.125, 4.125, 5.763], "face": "(10-10)", "cells_in_the_ending": 1, "outer_planes_before_relaxing": "Sb, Mn₂ at 1.2 Å, Sb at 2.4 Å", "on_the_relaxed_bare_face": "each element's outermost atom lies at a depth of 0.0 Å for Sb and 1.3 Å for Mn", "note": "The lattice lengths are the unstrained crystal's, and the bare levels the strained film's.", "bare_work_function_eV": 4.79}, "fit": "2 cells of MnSb(10-10) on 1 of Hf₅Ge₃(10-10), with [0001] along [0001], in 43.6 Å² and 64 atoms; the film is strained by −3.9% and −4.5% in the plane and +4.6% along its normal", "values": {"work_of_separation_J_per_m2": 2.49, "shortest_distance_across_A": 2.76, "contact_potential_eV": 1.04}, "standard_errors": {}, "definitions": {"work_of_separation_J_per_m2": "The energy to part the interface into two relaxed slabs, with the film still strained.", "shortest_distance_across_A": "The shortest distance between an atom of the substrate and one of the film.", "contact_potential_eV": "The film's work function less the substrate's, on the bare faces that join."}, "search": ["the learned potential PET-MAD, with D3's dispersion, relaxed 30 placings of 3 pairs of endings, and has a work of separation of 2.99 J/m² for this one", "Hf₅Ge₃ ends, before relaxing and in one cell of its face, in Hf₂, Hf₂ at 0.6 Å, Ge₂ at 0.9 Å, Ge₂ at 2.5 Å", "MnSb ends, before relaxing and in one cell of its face, in Sb, Mn₂ at 1.2 Å, Sb at 2.4 Å", "the potential has no spin, and was given V in place of Mn", "in the search, magnetic MnSb kept its bulk's structure throughout"], "other_endings": ["in the same DFT with Hf₅Ge₃ ending in Hf₂Ge₂, Hf₂ at 1.7 Å, Hf₂ at 2.3 Å, Ge₂ at 2.7 Å, which ranks 0.61 J/m² behind: contact potential +1.01 eV and work of separation 1.88 J/m², with a bare work function of 3.78 eV for Hf₅Ge₃ and Sb–Ge nearest across (its joined cell's furthest atom, of Sb, moved 0.60 Å)", "in the same DFT with Hf₅Ge₃ ending in Ge₂, Hf₂ at 0.4 Å, Hf₂ at 0.9 Å, Hf₂Ge₂ at 2.7 Å, which ranks 0.97 J/m² behind: contact potential +0.33 eV and work of separation 1.43 J/m², with a bare work function of 4.46 eV for Hf₅Ge₃ and Mn–Ge nearest across (its joined cell's furthest atom, of Ge, moved 2.55 Å; less sure, for a rearranged joined cell and the start of a reaction or of mixing)"], "bonding": "shortest distance across 2.76 Å (Sb–Hf, the film's atom first); contacts within 1.17 times their covalent radii and 0.7 Å of both atoms' shortest: Sb–Hf 13.8 per nm² at 2.76–3.16 Å, Sb–Ge 2.3 per nm² at 2.79 Å, Mn–Hf 13.8 per nm² at 3.29–3.51 Å", "magnetism": ["bulk MnSb is ferromagnetic, with 3.8 µB on Mn and 3.7 µB for each formula unit, which came lowest from 6 collinear starts in VASP's r²SCAN before it was relaxed, by 80 meV for each magnetic atom; longer and non-collinear orders weren't tried, and the real crystal's may differ", "in our DFT code's spheres, which differ from VASP's, its magnetic atoms nearest the interface have 3.5 to 3.7 µB on Mn, against 3.8 µB on Mn at the bare face; inside the slab they have 3.6 µB on Mn", "with spins started as in the bulk, the joined cell has 56.8 µB, and its parts 57.3"], "moments_of_the_structures_atoms_bohr_magnetons": [0.0, 0.0, 0.0, 0.0, 0.0, 0.0, 0.0, 0.0, -0.0, -0.0, -0.0, 0.0, 0.0, 0.0, 0.0, 0.0, 0.01, -0.01, -0.0, -0.0, -0.0, -0.0, 0.02, 0.02, 0.0, -0.0, 0.02, -0.01, -0.0, -0.0, -0.02, -0.04, -0.2, 3.81, 3.81, -0.16, -0.16, 3.63, 3.63, -0.16, -0.16, 3.63, 3.64, -0.15, -0.15, 3.54, 3.53, -0.06, -0.2, 3.81, 3.81, -0.16, -0.16, 3.63, 3.63, -0.16, -0.16, 3.64, 3.64, -0.16, -0.18, 3.73, 3.72, -0.06], "structure": {"cell_A": [[5.502, 0.0, 0.0], [0.0, 7.929, 0.0], [0.0, 0.0, 40.96]], "symbols": "Hf Hf Ge Ge Hf Hf Hf Hf Ge Ge Ge Ge Hf Hf Hf Hf Hf Hf Ge Ge Hf Hf Hf Hf Ge Ge Ge Ge Hf Hf Hf Hf Sb Mn Mn Sb Sb Mn Mn Sb Sb Mn Mn Sb Sb Mn Mn Sb Sb Mn Mn Sb Sb Mn Mn Sb Sb Mn Mn Sb Sb Mn Mn Sb", "substrate_atoms": 32, "positions_from_the_learned_potential_A": [[4.12, 6.08, 6.86], [1.38, 1.84, 6.87], [4.13, 0.93, 6.77], [1.37, 7.0, 6.77], [4.13, 2.99, 8.46], [1.38, 4.94, 8.46], [5.5, 0.0, 9.08], [2.75, 0.0, 9.08], [1.38, 2.42, 9.47], [4.13, 5.51, 9.47], [4.13, 1.55, 10.99], [1.38, 6.38, 10.98], [5.5, 3.96, 11.38], [2.75, 3.97, 11.38], [1.38, 1.0, 11.94], [4.13, 6.93, 11.94], [4.13, 2.0, 13.67], [1.38, 5.93, 13.67], [4.13, 4.84, 13.67], [1.38, 3.09, 13.67], [4.13, 6.89, 15.45], [1.38, 0.91, 15.27], [0.0, 3.94, 15.95], [2.76, 3.94, 15.96], [1.38, 6.38, 16.33], [4.14, 1.52, 16.39], [4.13, 5.43, 17.96], [1.38, 2.27, 17.67], [5.48, 7.9, 18.33], [2.78, 7.9, 18.33], [1.38, 4.81, 18.59], [4.14, 2.85, 19.07], [4.14, 0.75, 34.19], [2.77, 2.73, 32.95], [0.02, 2.73, 32.95], [1.39, 4.71, 31.7], [4.14, 2.73, 30.45], [2.77, 4.71, 29.21], [0.02, 4.71, 29.21], [1.39, 2.73, 27.96], [4.14, 0.75, 26.72], [2.77, 2.73, 25.47], [0.02, 2.73, 25.47], [1.39, 4.71, 24.23], [4.14, 2.73, 22.98], [2.77, 0.75, 21.73], [0.02, 0.75, 21.73], [1.39, 2.73, 20.49], [4.14, 4.71, 34.19], [2.77, 6.69, 32.95], [0.02, 6.69, 32.95], [1.39, 0.75, 31.7], [4.14, 6.69, 30.45], [2.77, 0.75, 29.21], [0.02, 0.75, 29.21], [1.39, 6.69, 27.96], [4.14, 4.71, 26.72], [2.77, 6.69, 25.47], [0.02, 6.69, 25.47], [1.39, 0.75, 24.23], [4.14, 6.69, 22.98], [2.77, 4.71, 21.73], [0.02, 4.71, 21.73], [1.39, 6.69, 20.49]], "relaxed_positions_A": [[4.12, 6.08, 6.86], [1.38, 1.84, 6.87], [4.13, 0.93, 6.77], [1.37, 7.0, 6.77], [4.13, 2.99, 8.46], [1.38, 4.94, 8.46], [5.5, 0.0, 9.08], [2.75, 0.0, 9.08], [1.38, 2.42, 9.47], [4.13, 5.51, 9.47], [4.13, 1.55, 10.99], [1.38, 6.38, 10.98], [5.5, 3.96, 11.38], [2.75, 3.97, 11.38], [1.38, 1.0, 11.94], [4.13, 6.93, 11.94], [4.13, 2.0, 13.67], [1.38, 5.93, 13.67], [4.13, 4.84, 13.67], [1.38, 3.09, 13.67], [4.13, 6.91, 15.43], [1.38, 0.93, 15.27], [-0.0, 3.95, 15.97], [2.76, 3.94, 15.97], [1.38, 6.39, 16.33], [4.13, 1.52, 16.38], [4.12, 5.44, 17.98], [1.37, 2.28, 17.65], [5.49, 7.88, 18.35], [2.76, 7.88, 18.35], [1.37, 4.86, 18.63], [4.13, 2.83, 18.91], [4.13, 0.7, 34.05], [2.76, 2.68, 32.8], [0.01, 2.68, 32.8], [1.38, 4.67, 31.55], [4.13, 2.68, 30.31], [2.76, 4.67, 29.06], [0.01, 4.67, 29.06], [1.38, 2.68, 27.82], [4.13, 0.7, 26.57], [2.75, 2.69, 25.36], [0.02, 2.69, 25.36], [1.38, 4.66, 24.05], [4.13, 2.69, 22.95], [2.81, 0.73, 21.66], [-0.05, 0.74, 21.66], [1.39, 2.59, 20.43], [4.13, 4.67, 34.05], [2.76, 6.65, 32.8], [0.01, 6.65, 32.8], [1.38, 0.7, 31.55], [4.13, 6.65, 30.31], [2.76, 0.7, 29.06], [0.01, 0.7, 29.06], [1.38, 6.65, 27.82], [4.13, 4.67, 26.57], [2.75, 6.65, 25.34], [0.01, 6.65, 25.34], [1.38, 0.71, 24.06], [4.13, 6.64, 22.92], [2.77, 4.6, 21.61], [-0.0, 4.59, 21.61], [1.37, 6.73, 20.66]], "largest_force_eV_per_A": 0.078}, "run_times": ["structure search with the learned potential PET-MAD and D3 (64 atoms): 213 s on 16 vCPUs (AMD EPYC).", "r²SCAN+rVV10 relaxation of a slab in our DFT code, 7 runs (32 to 64 atoms): 62 to 3,790 s each on 16 vCPUs (AMD EPYC, Intel Xeon).", "r²SCAN+rVV10 single point of a slab in our DFT code, 7 runs (32 to 64 atoms): 35 to 1,754 s each on 16 vCPUs (AMD EPYC, Intel Xeon)."]}